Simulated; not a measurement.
{"formula": "Ca6Sn2ON", "space_group": "Fm-3m", "property": "phonon-limited electrical resistivity", "method": {"name": "Harmonic phonons and their coupling to the electrons by linear response in PBEsol, with spin–orbit coupling, and then the Boltzmann equation, whose result our own script scales to the converged plasma energy", "program": "dft", "known_error": "In our tests on 16 heavy metals it gave 0.6 to 1.3 times the measured resistivities, and typically 0.85 times."}, "notes": ["The mesh of phonons stands for a supercell 14 Å wide. The electrons' smearing of 0.4 eV, with which the phonons were calculated, can hide a weak charge-density wave. For the sums over the Fermi surface, the phonons and their coupling were interpolated onto a much denser mesh.", "The wire is a square one along an edge of the cubic cell, whose walls scatter every electron diffusely. Wires in other directions may differ: in our two tests on cubic metals, they gave up to 7% more in NiAl, and about twice as much in ReO₃.", "In our tests on 19 superconductors, which were without spin–orbit coupling, λ in PBEsol missed the value inferred from experiment by a factor of 1.4 on average.", "It's in PBEsol since we don't run r²SCAN's linear response with spin–orbit coupling."], "caution": "Some of these results are doubtful; see the notes after them.", "structure": {"cell": {"a": 9.696}, "sites": [["Ca", "24e", 0.2522, 0, 0], ["Sn", "8c", 0.25, 0.25, 0.25], ["O", "4a", 0, 0, 0], ["N", "4b", 0.5, 0.5, 0.5]], "relaxed_in": "r²SCAN", "starting_structure": "a calculated one from the Materials Project"}, "values": {"resistivity_300K_microohm_cm": 43, "resistivity_rise_300K_percent_per_K": 0.37, "resistivity_77K_microohm_cm": 6.8, "resistivity_of_8nm_wire_along_best_of_three_axes_300K_microohm_cm": 75, "current_weighted_mean_free_path_300K_nm": 7.7, "drude_lifetime_300K_fs": 17, "electronic_thermal_conductivity_by_wiedemann_franz_300K_W_per_m_K": 17, "plasma_energy_eV": 2.6, "root_mean_square_fermi_speed_1e6_m_per_s": 0.34, "states_of_both_spins_at_fermi_level_per_eV_per_atom": 0.49, "electron_phonon_coupling_lambda": 0.22, "transport_electron_phonon_coupling": 0.27, "phonon_energy_below_which_half_of_the_transport_coupling_lies_meV": 15, "phonon_energy_below_which_half_of_the_resistivity_at_77K_lies_meV": 12}, "ground_state": {"method": "r²SCAN", "program": "dft", "energy_above_hull_meV_per_atom": 0, "magnetic_order": "none"}, "notes_on_the_results": {"notes": ["The values aren't for the structure given, but for the one to which it relaxes again in PBEsol without spin–orbit coupling, where its volume is 2.6% smaller.", "In μΩ cm, the resistivity is 1207 times the transport coupling, λ_tr, over the square of the plasma energy in eV, times 0.95 for how fully 300 K excites the phonons, and times 0.95 for the rest: the current favours the states that scatter least, and the bands change within kT of the Fermi level. The rise with temperature and the value at 77 K are by Ziman's formula, which at 77 K lay 10 to 80% above the full Boltzmann equation in our tests.", "The mean free path isn't scaled to the converged plasma energy, and its convergence with the mesh for the Fermi surface wasn't checked. With an eighth of the points on the mesh for the Fermi surface, the resistivity comes out 8% lower, and the wire's differs by 5%. That is usually mostly the coarser mesh's own error, and no error bar. The full mesh's density of states is within 3% of the converged one. The phonons' own mesh wasn't refined."]}, "run_times": {"this_property": ["PBEsol single point, 2 runs (10 atoms): 5 s (4×4×4 k-mesh) and 6 s (432 k-points) on 4 vCPUs (Intel Xeon).", "PBEsol relaxation (10 atoms, 6×6×6 k-mesh, 5 steps): 8 s on 4 vCPUs (Intel Xeon).", "PBEsol+SOC DFPT electron–phonon coupling with its ground state, Boltzmann resistivity and Eliashberg equations (10 atoms, 4×4×4 k-mesh, 2×2×2 q-mesh, 12×12×12 fine k- and q-mesh): 11 min on 60 vCPUs (Intel Xeon).", "Together these used 11 vCPU-hours."]}}